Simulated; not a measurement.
{"material": "bilayer SbI₃", "family": "bilayers of layered halides, oxides and other crystals", "design": {"layer": "SbI3"}, "joint": "bilayer SbI₃", "method": "Two layers in vacuum, at 0 K, with their atoms and lattice relaxed in r²SCAN+rVV10 (PAW, 500 eV, and 700 eV for the lattice). They are also pressed up to 1.2 Å closer and relaxed again, and the lower minimum is kept. Stiffnesses are those between the layers' centres of mass, with each plane of atoms free to move as a whole, and that for shear is the mean of two directions. The parted layers keep the joint's lattice. Where a crystal has two unlike gaps that alternate, only one is calculated. Band gaps are found on a k-mesh, where any spin–orbit shift is r²SCAN's, and any shift to HSE06 is interpolated from a mesh that may be coarser. Energies and forces have no spin–orbit coupling or dipole correction. No other stacking, magnetic order or charge-density wave is sought.", "check_against_measurements": {"summary": "The gap was compared with those of 43 bulk crystals (Crystallography Open Database), 36 of them with halogens outermost. On the 40 that gave a value it was 0.02 Å too wide on average, and 0.11 Å off in a change between two of them, against 1.0 Å for predicting none. Only three had gaps under 2 Å, which came out about 0.16 Å too narrow, and without them the error is 0.09 Å against 0.46. All but one had at most 8 atoms in a layer's cell, as only half of the list does. The comparison leaves out hydroxides, which are unchecked, and five layers with pnictogens outermost that had been compared earlier, one of which was 1.1 Å wider than its bulk crystal. The stiffnesses were compared with 13 crystals' each, nearly all from a bulk crystal's elastic constants or vibrations, which needn't be a bilayer's. A change in the shear stiffness was off by a factor of 2.3, against 2.7 for predicting none, and one in the normal stiffness by a factor of 2.6, which is no better than predicting none. Without that same pnictogen the factors are 1.5 and 1.9. The work of separation is unchecked.", "properties": {"gap between the layers": {"bar": "met", "least_change_taken_as_resolved": "0.35 Å"}}, "failed": {"normal stiffness": "an error in a change of 0.96 in the logarithm, against a bar of 0.25 and 0.88 for predicting no change"}}, "start": "The layers began as they lie in a measured crystal, of space group 148 (the Crystallography Open Database's entry 8104286; Zeitschrift für Kristallographie 123, 67, 1966). Their gap began at 3.36 Å. Once relaxed, they were pressed 1.2 Å closer and relaxed again, which led to the same energy, within 0.002 J/m².", "spins": "The calculation has no spin polarisation.", "k_mesh": [9, 9], "values": {"normal_stiffness_GPa_per_nm": 33.2, "breathing_mode_per_cm": 23.1, "breathing_mode_share_of_rigid_motion": 1.0, "shear_stiffness_GPa_per_nm": 9.6, "shear_modes_per_cm": [12.4, 12.4], "gap_between_outermost_nuclei_angstrom": 3.373, "nearest_atoms": "I–I", "nearest_distance_angstrom": 4.18, "work_of_separation_J_per_m2": 0.195, "rigid_pull_angstrom_and_J_per_m2": [[-0.364, 0.0326], [-0.184, 0.0071], [-0.004, 0.0], [0.176, 0.0046], [0.356, 0.0161], [0.536, 0.0311], [0.716, 0.0474], [0.896, 0.0635], [1.076, 0.0788]], "one_layer_as_it_lies_in_the_joint": {"method": "HSE06 plus r²SCAN's spin–orbit shift", "band_gap_eV": 2.42}, "bilayer": {"method": "HSE06 plus r²SCAN's spin–orbit shift", "band_gap_eV": 2.32}}, "structure_before_relaxing": {"lattice_angstrom": [[7.48, 0.0, 0.0], [-3.74, 6.4779, 0.0], [0.0, 0.0, 25.92]], "symbols": ["Sb", "I", "I", "I", "I", "I", "I", "Sb", "Sb", "I", "I", "I", "I", "I", "I", "Sb"], "positions_angstrom": [[0.0, 0.0, 9.797], [-1.285, 6.438, 11.278], [5.002, 4.266, 7.676], [1.285, 2.199, 7.676], [-1.193, 2.146, 11.278], [4.933, 0.013, 7.676], [2.478, 4.371, 11.278], [3.74, 2.159, 9.156], [3.74, 2.159, 16.764], [6.195, 2.119, 18.244], [1.262, 6.425, 14.642], [-2.455, 4.359, 14.642], [2.547, 4.306, 18.244], [1.193, 2.172, 14.642], [2.478, 0.053, 18.244], [0.0, 4.319, 16.123]], "layer": [0, 0, 0, 0, 0, 0, 0, 0, 1, 1, 1, 1, 1, 1, 1, 1]}, "structure": {"lattice_angstrom": [[7.4261, 0.0, 0.0], [-3.7131, 6.4312, 0.0], [0.0, 0.0, 25.92]], "symbols": ["Sb", "I", "I", "I", "I", "I", "I", "Sb", "Sb", "I", "I", "I", "I", "I", "I", "Sb"], "positions_angstrom": [[0.0, 0.0, 9.524], [-1.267, 6.456, 11.275], [4.902, 4.275, 7.719], [1.272, 2.108, 7.719], [-1.245, 2.106, 11.275], [4.964, 0.048, 7.719], [2.512, 4.3, 11.275], [3.713, 2.144, 9.472], [3.713, 2.144, 16.452], [6.154, 2.18, 18.205], [1.201, 6.418, 14.649], [-2.446, 4.263, 14.649], [2.462, 4.239, 18.205], [1.245, 2.182, 14.649], [2.524, 0.012, 18.205], [0.0, 4.287, 16.4]], "layer": [0, 0, 0, 0, 0, 0, 0, 0, 1, 1, 1, 1, 1, 1, 1, 1]}, "run_times": ["r²SCAN+rVV10 relaxation of the lattice in the DFT code, 2 runs (16 atoms): 236 to 262 s each on 16 vCPUs (AMD EPYC).", "r²SCAN+rVV10 relaxation, 3 runs (8 to 16 atoms): 14 to 143 s each on 16 vCPUs (AMD EPYC, Intel Xeon).", "r²SCAN+rVV10 single points, 7 runs (16 atoms): 46 to 440 s each on 16 vCPUs (AMD EPYC).", "r²SCAN+rVV10 band edges, 4 runs (8 to 16 atoms): 8 to 16 s each on 16 vCPUs (AMD EPYC).", "r²SCAN spin–orbit band edges (8 atoms): 76 s on 16 vCPUs (AMD EPYC).", "HSE06 band edges, 2 runs (8 to 16 atoms): 117 to 183 s each on 16 vCPUs (AMD EPYC, Intel Xeon).", "r²SCAN spin–orbit band edges (16 atoms): 71 s on 60 vCPUs (AMD EPYC)."]}